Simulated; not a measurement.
{"formula": "CaV3O7", "space_group": "Pnma", "property": "relaxed structure and formation energy", "method": {"name": "r²SCAN+U (U = 1 eV on V)", "program": "dft", "known_error": "On oxides and halides with a U in our tests, it missed measured formation enthalpies by 0.03 eV per atom and volumes by 1% on average. Its competing phases and elements may have used one too. Put on one zero, their energies agreed within 0.13 meV per atom in nine of ten, but about one magnetic run in fifty ended in another state."}, "notes": ["A learned potential took the relaxation's first steps, and DFT finished it. No distortion of lower symmetry was looked for, except any that an order of spins or orbitals brings, so the crystal may be unstable against one.", "The hull is built from a list of measured and predicted phases of these elements, in the same method. Most of those were relaxed by a learned potential and then loosely by DFT, which in a few left the potential's cell as it was.", "The energies of the metals with a U, and of O₂, F₂ and Cl₂, each have a shift that is fitted to measured formation enthalpies.", "A label such as V1 counts that element's sites, in the structure's order.", "The formation energy is relative to fcc Ca, V's fitted energy and O₂'s fitted energy.", "In our tests on six oxides and oxyhalides of Ti or V with one d electron, the gap in r²SCAN with a U was 0.1 to 0.7 eV too narrow in three, but about 0.8 too wide in the three whose measured gaps are only 0.1 to 0.2 eV.", "r²SCAN+U can choose the wrong magnetic order, or give one to a crystal that really has none.", "A U can give moments to a compound with one d electron that really has none, as it does the metal SrVO₃, and VO₂, whose ions really pair."], "caution": "Some of these results are doubtful; see the notes after them.", "structure": {"cell": {"a": 10.517, "b": 10.344, "c": 5.275}, "sites": [["Ca", "4c", 0.0818, 0.25, 0.1933], ["V", "4c", 0.2893, 0.25, 0.7026], ["V", "8d", 0.1865, 0.5214, 0.7113], ["O", "4c", 0.4433, 0.25, 0.6872], ["O", "8d", 0.0401, 0.5683, 0.7298], ["O", "8d", 0.22, 0.1198, 0.4698], ["O", "8d", 0.226, 0.12, 0.9454]], "relaxed_in": "r²SCAN+U (U = 1 eV on V)", "before_relaxation": {"source": "a measured one from the Crystallography Open Database", "space_group": "Pnma", "cell": {"a": 10.446, "b": 10.365, "c": 5.289}, "sites": [["Ca", "4c", 0.0845, 0.25, 0.2006], ["V", "4c", 0.2885, 0.25, 0.7081], ["V", "8d", 0.1875, 0.5204, 0.7164], ["O", "4c", 0.4431, 0.25, 0.6921], ["O", "8d", 0.0405, 0.5653, 0.7327], ["O", "8d", 0.2203, 0.1201, 0.4743], ["O", "8d", 0.2262, 0.1204, 0.9517]]}}, "values": {"formation_energy_eV_per_atom": -2.718, "energy_above_hull_meV_per_atom": 1, "band_gap_eV": 2.32, "gap_is_direct": false, "least_direct_gap_eV": 2.34, "density_g_per_cm3": 3.53, "volume_Å3_per_atom": 13.04, "magnetic_order": "antiferromagnetic", "kind_of_order_is_decided_in_this_method": false, "net_moment_μB_per_formula_unit": 0.0, "dimensions_of_bonding": 3, "is_polar": false, "nearest_neighbours_Å": {"V–O": 1.62, "Ca–O": 2.31}, "neighbours": {"Ca": "7 O at 2.31 to 2.48 Å", "V1 and V2": "5 O (1 at 1.62 and 4 at 1.96 to 1.97 Å) [VO₅ square pyramid]", "O1 and O2": "1 V at 1.62 Å and 1 Ca at 2.31 to 2.48 Å", "O3 and O4": "3 V at 1.96 to 1.97 Å and 1 Ca at 2.41 to 2.46 Å"}, "shortest_distances_of_other_pairs_Å": {"V–V": 2.99, "Ca–V": 3.39}, "lowest_mixture_of_other_formulas": [{"formula": "CaV2O5", "space_group": "Pmmn", "share_of_atoms": 0.727, "formation_energy_eV_per_atom": -2.814, "structure_is_from": "the Materials Project"}, {"formula": "VO2", "space_group": "P2_1/c", "share_of_atoms": 0.273, "formation_energy_eV_per_atom": -2.465, "structure_is_from": "our own calculations"}], "energy_above_that_mixture_meV_per_atom": 1}, "measured": ["Measured at 297 K: a = 10.446 Å, b = 10.365 Å and c = 5.289 Å (Prinz et al., Acta Crystallographica B, 2007; COD 2102999). The relaxed volume is 0.2% larger. In the measured cell, the relaxed fractional coordinates put every atom within 0.05 Å of its measured place.", "The measured magnetic order is antiferromagnetic, in a stripe pattern, by neutron diffraction, at low temperature (quoted by Fudamoto et al., “μSR studies of two-dimensional antiferromagnets CaV₃O₇ and SrV₃O₇”).", "The measured Néel temperature is 23 K, by muon spin relaxation, on a polycrystal (Fudamoto et al., “μSR studies of two-dimensional antiferromagnets CaV₃O₇ and SrV₃O₇”).", "A real order can be non-collinear, or repeat over a longer distance than any of the few arrangements that are calculated.", "Measured: volume 13.01 Å³/atom (297 K, diffraction).", "Measured: volume 13.01 Å³/atom (219 K, diffraction).", "Measured: volume 13.00 Å³/atom (212 K, diffraction)."], "notes_on_the_results": {"notes": ["The lowest orders that were compared lie within 1 meV per magnetic atom of each other, so in this method the crystal would order only below about 10 K, if at all, unless other pairs of spins couple more strongly.", "Through its 7 O, Ca shares edges with 4 V, and corners with 7 V. Through its 5 O, V1 shares edges with 2 Ca and 2 V, and corners with 1 Ca and 4 V (V–O–V 127 to 131°). Through its 5 O, V2 shares edges with 1 Ca and 3 V, and corners with 3 Ca and 2 V (V–O–V 127 to 131°).", "Another structure of this formula, one built by analogy with a form of SrV₃O₇, in space group Pmmn, lies 4 meV per atom above the crystal, which counts as a tie, and its volume is about 2% smaller.", "The relaxed crystal is itself among the listed phases, one from the Materials Project, and the Materials Project or the COD lists a sample in its space group.", "The magnetic order is undecided, since the lowest states are too close to rank with confidence.", "Occupations of the d shells' natural orbitals, out of 1 for each spin, with U = 1 eV on V: V1, majority 0.98, 0.36, 0.31, 0.28, 0.24 and minority 0.31, 0.24 × 2, 0.23, 0.09; V2, majority 0.99, 0.36, 0.30, 0.29, 0.24 and minority 0.31, 0.25, 0.24, 0.23, 0.08.", "The electrons with a U may settle in several states, and this is the lowest that a search found in this cell.", "The band gap is indirect, from the zone-boundary point k = (0.5, 0, 0.5) to the zone-boundary point k = (0.5, 0.5, 0.5). The least direct gap lies at a point near k = (0.5, 0.17, 0.5). Here k is in the reciprocal axes of the conventional cell."]}, "run_times": {"relaxation_and_ground_state": ["The learned potential PET-OMat, first guess at the structure, which DFT may not use (44 atoms): 11 s on 4 vCPUs (AMD EPYC).", "r²SCAN+U single point, 6 runs (44 atoms): from 22 s (8 k-points, spin-polarised, light settings) to 2.3 min (72 k-points, spin-polarised) on 4 vCPUs, summing to 5.1 min.", "r²SCAN+U single point, 57 runs (spin-polarised): from 16 s (44 atoms, 24 k-points, light settings) to 3.8 min (44 atoms, 72 k-points) on 16 vCPUs (AMD EPYC), summing to 28 min.", "r²SCAN+U single point (44 atoms, 72 k-points, spin-polarised): 4 s on one H100 GPU.", "r²SCAN+U search for the lowest filling of the orbitals, 2 runs (44 atoms, 4 k-points, spin-polarised, light settings): 21 to 52 s each on 4 vCPUs.", "r²SCAN+U relaxation, 2 runs (44 atoms, 24 k-points, spin-polarised): 5 s (5 steps) and 5 s (7 steps) on one H100 GPU.", "r²SCAN+U relaxation (44 atoms, 24 k-points, spin-polarised, 5 steps): 2.1 min on 4 vCPUs (AMD EPYC 9R45).", "r²SCAN+U relaxation (44 atoms, 24 k-points, spin-polarised, 4 steps): 26 s on 16 vCPUs (AMD EPYC).", "r²SCAN+U single point with band energies, 2 runs (44 atoms, 72 k-points, spin-polarised): 82 s (bands at 70 k-points) and 1.9 min (bands at 21 k-points) on 16 vCPUs (AMD EPYC).", "Together these used 9.1 vCPU-hours and 14 s of an H100."]}}